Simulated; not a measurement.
{"formula": "C5H5NO3SZn", "space_group": "P2_1/c", "property": "orbital make-up of the electronic states", "method": {"name": "r²SCAN+rVV10, with Löwdin's projections of the states", "program": "our DFT code", "known_error": "In our tests on 61 crystals, our DFT code and VASP agreed within 0.05 eV on a centre and 1 point on a share nine times in ten, but another choice of orbitals often changes a share by 10 to 60% of itself, and typically moves a centre by 0.1 eV, or by 0.3 for an early metal's d and 0.7 for a metal's p."}, "notes": ["Our DFT code projects the states on free atoms' orbitals, made orthogonal by Löwdin's method, and our own script averages over energy, so counts and shares are approximate.", "A shell's centre is the mean energy of the middle 80% of its filled states, over all its element's atoms, and its marks are the means around their 10% and 90% points. Its count includes its share of the bonds, so a formally empty shell has one too.", "In our tests against measurement (in arXiv:1505.05245 and arXiv:2007.11150), r²SCAN put the d states of Zn and Cd 1.6 to 3.2 eV too high.", "Energies are from the valence-band top, and states are counted down to −12 eV, or −17 for Zn 3d. A shell may have gaps between its marks, so its centre is a mean and needn't be a level. Weight in a distant band can pull a mark far out, and the centre too.", "The shares of the highest filled and the lowest empty state are means over any states that are degenerate with them. Those within 0.3 eV can differ, since a flatter band nearby can outweigh that state.", "The rest of the states lies in shells that aren't named, such as most elements' outer s, or in no orbital, as between the atoms. Most metals' empty p shells aren't projected on, so their neighbours' counts and shares take in part of that weight.", "The remaining notes are on the crystal's structure and ground state.", "The gap in r²SCAN+rVV10 is typically 20 to 30% too narrow, by our tests."], "caution": "Some of these results are doubtful; see the notes after them.", "structure": {"cell": {"a": 5.027, "b": 7.706, "c": 17.409, "beta": 96.29}, "sites": [["N", "4e", 0.2258, 0.0898, 0.3026], ["H", "4e", 0.1167, 0.0566, 0.7192], ["H", "4e", 0.1197, 0.0459, 0.863], ["H", "4e", 0.2496, 0.1158, 0.0821], ["H", "4e", 0.4008, 0.7566, 0.3279], ["H", "4e", 0.4284, 0.7351, 0.185], ["Zn", "4e", 0.2095, 0.0791, 0.4191], ["C", "4e", 0.0388, 0.4834, 0.6744], ["C", "4e", 0.038, 0.4889, 0.7539], ["C", "4e", 0.2426, 0.1069, 0.144], ["C", "4e", 0.4234, 0.1756, 0.2732], ["C", "4e", 0.4382, 0.1866, 0.1945], ["O", "4e", 0.1698, 0.6222, 0.07], ["O", "4e", 0.2529, 0.6673, 0.9367], ["O", "4e", 0.43, 0.2729, 0.4572], ["S", "4e", 0.2697, 0.7593, 0.015]], "relaxed_in": "r²SCAN+rVV10", "starting_structure": "a measured one from the Crystallography Open Database"}, "values": {"filled_shells": {"N 2p": {"electrons_per_atom": 3.7, "centre_eV": -5.11, "lower_mark_eV": -10.4, "upper_mark_eV": -1.9}, "H 1s": {"electrons_per_atom": 0.7, "centre_eV": -6.32, "lower_mark_eV": -10.5, "upper_mark_eV": -3.5}, "Zn 3d": {"electrons_per_atom": 9.9, "centre_eV": -4.89, "lower_mark_eV": -6.4, "upper_mark_eV": -3.1}, "C 2p": {"electrons_per_atom": 2.9, "centre_eV": -5.3, "lower_mark_eV": -10.2, "upper_mark_eV": -1.8}, "O 2p": {"electrons_per_atom": 5.0, "centre_eV": -3.56, "lower_mark_eV": -7.8, "upper_mark_eV": -0.9}, "S 3p": {"electrons_per_atom": 2.1, "centre_eV": -5.16, "lower_mark_eV": -7.4, "upper_mark_eV": -0.5}}, "shares_within_0.3_eV_of_the_valence_band_top_percent": {"O 2p": 57, "S 3p": 19, "Zn 3d": 3, "C 2p": 1, "the rest": 20}, "shares_within_0.3_eV_of_the_conduction_band_bottom_percent": {"C 2p": 70, "N 2p": 24, "O 2p": 1, "the rest": 5}, "shares_of_the_highest_filled_state_percent": {"O 2p": 58, "S 3p": 19, "Zn 3d": 4, "the rest": 19}, "shares_of_the_lowest_empty_state_percent": {"C 2p": 68, "N 2p": 25, "S 3p": 1, "O 2p": 1, "the rest": 5}}, "ground_state": {"method": "r²SCAN+rVV10", "program": "our DFT code", "energy_above_hull_meV_per_atom": 263, "magnetic_order": "none"}, "notes_on_the_results": {"notes": ["What a shell has below the lowest energy that is counted, as in the 2s bands of N, O and F, is left out, so its count can be short. That limit may run through a band here, so the marks and centres of N 2p, H 1s and C 2p may depend on it.", "The remaining notes are on the crystal's structure and ground state.", "Its volume ends 9% smaller and its cell's b ends 12% shorter than in the measured structure from which it began. The calculation leaves out thermal and zero-point expansion."]}, "run_times": {"this_property": ["Our DFT code, r²SCAN+rVV10 single point with density of states (64 atoms, 60 k-points, 352-point k-mesh for the density of states): 2.5 min on 16 vCPUs (AMD EPYC)."]}}